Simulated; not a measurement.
{"formula": "CoO", "space_group": "R-3m", "property": "infrared spectrum", "method": {"name": "r²SCAN+U (U = 2.3 eV on Co), from the harmonic vibrations at Γ and the Born charges, with those charges from Berry phases, and with the electronic permittivity in HSE06", "program": "dft", "known_error": "In our tests of r²SCAN on 200 measured infrared and Raman lines of 41 crystals, half of the frequencies were within 1.6% and nine in ten within 7%, soft ones worst, but no intensity was compared with a measurement; none of those tests was on a magnet."}, "notes": ["In our tests HSE06's electronic permittivity was 5% below the measured one in MnO, and 7 to 25% below PBEsol+U's in four oxides.", "The lines are at their harmonic, transverse frequencies. Stability away from Γ wasn't calculated. Intensities are areas, averaged over directions and for a mole of the formula as it's written. A relative one has the largest as 100. Brackets give the direction of the field that is absorbed. Only the main shares of the kinetic energy are given.", "The remaining notes are on the crystal's structure and ground state.", "In our tests on oxides, the gap in r²SCAN with a U missed measured ones by 0.5 eV on average, and was about as often too wide as too narrow.", "r²SCAN+U can choose the wrong magnetic order, or give one to a crystal that really has none.", "With a U, an order of the d orbitals can distort a crystal far more than it really does."], "caution": "The crystal's structure or ground state is in some doubt; see the notes after the results.", "values": {"infrared_active_lines": 2, "strongest_line_cm-1": 371, "its_intensity_km_per_mol": 753, "total_intensity_km_per_mol": 1183, "highest_polar_longitudinal_frequency_cm-1": 581, "lines": [{"frequency_cm-1": 306, "symmetry": "A2u (∥ c)", "relative_intensity": 57, "raman_active": false, "kinetic_energy": "O 79%, Co 21%"}, {"frequency_cm-1": 371, "symmetry": "Eu (⊥ c)", "relative_intensity": 100, "raman_active": false, "kinetic_energy": "O 79%, Co 21%"}]}, "measured": ["The measured highest infrared-active phonon that isn't an LO mode is 336 cm⁻¹, at room temperature, by infrared reflectivity, on a single crystal (Kant et al., arXiv:0809.0997, 2008).", "A measured frequency includes anharmonicity, which a harmonic one leaves out, and a mode that the measurement doesn't see can lie higher.", "Measured on CoO (rock-salt, Fm-3m): zone-centre LO phonon 520 cm⁻¹ (neutron scattering).", "Measured on CoO (NaCl structure, Fm-3m): zone-centre LO phonon 542 cm⁻¹."], "structure": {"cell": {"a": 3.025, "c": 7.321}, "sites": [["Co", "3a", 0, 0, 0], ["O", "3b", 0, 0, 0.5]], "relaxed_in": "r²SCAN+U (U = 2.3 eV on Co)", "starting_structure": "a measured one from the Crystallography Open Database"}, "ground_state": {"method": "r²SCAN+U", "program": "dft", "energy_above_hull_meV_per_atom": 0, "magnetic_order": "antiferromagnetic"}, "notes_on_the_results": {"notes": ["By symmetry, the optical modes are A2u + Eu, seen in infrared spectra alone.", "The Born charges, as means over directions and each element's atoms, are 2.26 for Co and −2.26 for O. A flat surface's strongest phonon polariton, at which the permittivity is −1, lies at 546 cm⁻¹.", "The remaining notes are on the crystal's structure and ground state.", "The crystal's structure is within 0.1 Å of space group Fm-3m.", "The crystal's relaxation began in space group Fm-3m with 2 atoms in the primitive cell, and didn't keep that symmetry.", "The lowest calculated mixture of competing phases rests on the fitted energy of Co, with which that metal's compounds are usually off by 0.1 eV for each of its atoms, and seldom by over 0.3. Alloys and other metal-rich compounds of Co are left out in r²SCAN+U, and one of them might lower the mixture."]}, "run_times": {"this_property": ["r²SCAN+U finite-difference Γ-point phonons with their ground state (4 atoms, 256 k-points, spin-polarised): 39 s on 4 vCPUs (Intel Xeon).", "r²SCAN+U single point with Berry-phase polarisation, 3 runs (4 atoms, 8×8×8 k-mesh, spin-polarised): 7 to 21 s each on 4 vCPUs (Intel Xeon), summing to 48 s.", "HSE06 single point (4 atoms, 64 k-points, spin-polarised): 17 s on 16 vCPUs (Intel Xeon).", "HSE06 DFPT permittivity and Born charges with their ground state (4 atoms, 64 k-points, 128-point k-mesh for the field's response in a reduced basis, 1,536-point k-mesh for the sum of the electric susceptibility, 48-point k-mesh for the exact exchange in that response, spin-polarised): 6.5 min on 16 vCPUs (Intel Xeon).", "Together these used 1.9 vCPU-hours."]}}